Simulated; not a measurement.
{"material": "amorphous Ga₀.₈Si₀.₂O₁.₆ on GaN", "family": "amorphous insulators on GaN and silicon carbide", "design": {"channel": "GaN", "host": "Ga", "guest": "Si", "share": 0.2, "nitrogen": 0}, "what": "one cell of amorphous Ga₀.₈Si₀.₂O₁.₆", "formula": "Ga36O72Si9", "method": "Quenched from the melt with the learned potential PET-MAD, which also gave the vibrations, and relaxed with its cell in r²SCAN (our DFT code). The gap with vibrations is from one snapshot, so its difference from the gap at rest is noisy. A gap is at Γ. It passes over one filled level for every 20 anions, and up to as many empty ones that are spread over fewer than ten atoms. The optical permittivity is from r²SCAN in VASP.", "check_against_measurements": {"summary": "Barriers for holes were compared with 18 photoemission values from three groups, mostly of simple oxides on GaN. A change of insulator within one group's values was 0.63 eV off, against 1.03 eV for predicting no change, but among the metal oxides alone it was hardly better than predicting no change. Barriers for electrons failed the same check (1.6 eV off, no better than no change), and oxynitrides, the interface's own dipole and the other properties are unchecked.", "properties": {"barrier for holes": {"bar": "missed, with an error in a change of 0.63 eV, where 0.5 was allowed and predicting no change gives 1.03", "least_change_taken_as_resolved": "0.65 eV"}}, "failed": {"barrier for electrons": "an error in a change of 1.63 eV, against a bar of 0.50 and 1.60 for predicting no change"}}, "known_limit": "Against 12 measured cases on GaN and SiC, ten of this method's conduction edges were within about 0.8 eV, as often high as low. MgO's was about 3 eV too low, and that of an oxide of Al and Ti 1.5 eV too high. So a change in the barrier for electrons between insulators was no better than predicting none.", "caveats": ["By our own rule, a cell is partly crystallised if its cations' strongest Bragg peak is over half a perfect crystal's. Glassy ones have 0.15 to 0.4 of it, and some lie between.", "The hybrid's gaps of these glasses can miss those of real films by about 2 eV either way. Silica's is 9.9 eV against a measured 8.9 (Afanas'ev and Stesmans, 2000), and MgO's barriers on GaN are 2.3 eV for holes and 0.1 for electrons, against a measured 1.2 and 2.8 (Supardan and colleagues, 2019)."], "quench_ps": 14.7, "partly_crystallised": false, "density_g_cm3": 4.1, "optical_permittivity_zz": 2.906, "gap_ev": {"r2scan": 3.031, "hse06": 4.213, "dielectric_dependent_pbe0": 5.939, "dielectric_dependent_pbe0_with_vibrations": 5.57}, "cations": {"Ga": {"anions_around": 4.333, "median_bond_angstrom": 1.871}, "Si": {"anions_around": 4.0, "median_bond_angstrom": 1.619}}, "largest_force_left_ev_angstrom": 0.034, "structure_from_learned_potential": {"lattice_angstrom": [[11.674, 0.0, 0.0], [0.0, 11.674, 0.0], [0.0, 0.0, 11.674]], "sites_fractional": [["O", 0.4926, 0.7714, 0.145], ["Ga", 0.8895, 0.6293, 0.3268], ["O", 0.6732, 0.3097, 0.4978], ["O", 0.092, 0.4526, 0.8079], ["Ga", 0.0443, 0.8729, 0.1372], ["O", 0.5538, 0.9797, 0.7549], ["Ga", 0.0174, 0.7844, 0.7421], ["O", 0.8657, 0.7979, 0.8183], ["O", 0.0117, 0.6275, 0.71], ["Ga", 0.3977, 0.0042, 0.6839], ["O", 0.4129, 0.6185, 0.5954], ["O", 0.6767, 0.5181, 0.5971], ["O", 0.781, 0.9816, 0.9204], ["O", 0.2373, 0.0523, 0.4233], ["O", 0.4457, 0.1205, 0.3788], ["O", 0.5088, 0.4038, 0.098], ["O", 0.9356, 0.5793, 0.9554], ["O", 0.6928, 0.3705, 0.9722], ["Ga", 0.5051, 0.885, 0.8708], ["Ga", 0.7487, 0.7133, 0.8872], ["O", 0.8751, 0.1935, 0.9253], ["O", 0.5499, 0.5732, 0.7874], ["O", 0.0108, 0.8551, 0.6051], ["O", 0.5487, 0.4916, 0.4227], ["O", 0.1818, 0.1294, 0.1874], ["Ga", 0.6982, 0.5498, 0.4367], ["Si", 0.6063, 0.3113, 0.063], ["O", 0.6736, 0.2174, 0.7541], ["Ga", 0.2038, 0.1223, 0.7666], ["Ga", 0.1067, 0.9426, 0.9311], ["O", 0.453, 0.7241, 0.411], ["Ga", 0.2111, 0.3719, 0.8744], ["O", 0.2466, 0.474, 0.1079], ["Ga", 0.7289, 0.8493, 0.3386], ["Ga", 0.4588, 0.8231, 0.2903], ["O", 0.8001, 0.0963, 0.1603], ["O", 0.2279, 0.9971, 0.6686], ["Ga", 0.408, 0.531, 0.7458], ["O", 0.1021, 0.2933, 0.9617], ["Si", 0.2869, 0.7538, 0.833], ["O", 0.7567, 0.6703, 0.0382], ["O", 0.997, 0.7217, 0.3833], ["O", 0.8424, 0.1695, 0.5526], ["Ga", 0.671, 0.0723, 0.7111], ["O", 0.5786, 0.9079, 0.3488], ["Ga", 0.478, 0.765, 0.574], ["O", 0.1939, 0.8177, 0.4633], ["Ga", 0.9956, 0.1957, 0.5712], ["O", 0.3416, 0.7417, 0.958], ["Ga", 0.9916, 0.2667, 0.8469], ["Ga", 0.5706, 0.4003, 0.5586], ["O", 0.0461, 0.1841, 0.7222], ["O", 0.2191, 0.4556, 0.592], ["O", 0.0248, 0.0495, 0.5158], ["O", 0.745, 0.8471, 0.1864], ["Ga", 0.1828, 0.1799, 0.0443], ["Ga", 0.2042, 0.536, 0.2406], ["O", 0.0859, 0.4555, 0.323], ["O", 0.6205, 0.7349, 0.64], ["O", 0.9666, 0.7533, 0.0893], ["O", 0.3398, 0.9083, 0.2283], ["O", 0.7409, 0.6853, 0.3683], ["Ga", 0.3211, 0.3075, 0.6222], ["Si", 0.7698, 0.203, 0.2398], ["O", 0.8826, 0.2737, 0.2764], ["O", 0.7157, 0.1444, 0.3561], ["O", 0.8089, 0.9852, 0.6965], ["Si", 0.122, 0.7717, 0.3544], ["O", 0.0969, 0.8974, 0.2831], ["O", 0.2437, 0.2757, 0.7507], ["Ga", 0.4284, 0.1308, 0.9508], ["Ga", 0.2213, 0.0069, 0.2695], ["Ga", 0.9335, 0.5215, 0.8141], ["O", 0.559, 0.1925, 0.0043], ["O", 0.2962, 0.4983, 0.3702], ["O", 0.9959, 0.9924, 0.0472], ["O", 0.9979, 0.9573, 0.8148], ["O", 0.8477, 0.4963, 0.4093], ["O", 0.3792, 0.1489, 0.5898], ["Ga", 0.1485, 0.5473, 0.6965], ["Ga", 0.4109, 0.5738, 0.4402], ["Ga", 0.3471, 0.8532, 0.0727], ["Si", 0.8607, 0.9393, 0.8188], ["O", 0.387, 0.8306, 0.7646], ["O", 0.4476, 0.3947, 0.6524], ["O", 0.7655, 0.605, 0.7765], ["Si", 0.894, 0.6387, 0.0713], ["O", 0.2814, 0.2787, 0.4635], ["O", 0.1856, 0.883, 0.0575], ["O", 0.3694, 0.099, 0.8088], ["O", 0.6191, 0.7963, 0.9321], ["O", 0.19, 0.6905, 0.2649], ["O", 0.0354, 0.3216, 0.4862], ["O", 0.6738, 0.2837, 0.1819], ["Ga", 0.3694, 0.4089, 0.042], ["Ga", 0.1773, 0.4047, 0.445], ["Ga", 0.756, 0.2883, 0.8612], ["Ga", 0.9475, 0.3798, 0.3617], ["O", 0.7942, 0.9217, 0.4528], ["O", 0.2713, 0.6302, 0.765], ["O", 0.1562, 0.8089, 0.8292], ["O", 0.348, 0.449, 0.8819], ["O", 0.6352, 0.0903, 0.5519], ["O", 0.4494, 0.9212, 0.5534], ["O", 0.1729, 0.082, 0.9164], ["Ga", 0.8598, 0.0705, 0.0253], ["Ga", 0.6426, 0.7806, 0.0948], ["O", 0.4341, 0.966, 0.9898], ["O", 0.8809, 0.3738, 0.7954], ["Ga", 0.5375, 0.0155, 0.4519], ["Si", 0.3351, 0.1467, 0.4555], ["Ga", 0.8974, 0.9582, 0.5544], ["Ga", 0.1442, 0.9455, 0.5436], ["Si", 0.7229, 0.1835, 0.488], ["Si", 0.6481, 0.6113, 0.6983], ["O", 0.3244, 0.2473, 0.0068], ["O", 0.8972, 0.5645, 0.1866]]}, "structure_after_r2scan": {"lattice_angstrom": [[11.572, 0.114, -0.11], [0.114, 11.714, -0.041], [-0.11, -0.041, 11.698]], "sites_fractional": [["O", 0.4958, 0.7712, 0.1452], ["Ga", 0.8889, 0.6289, 0.3268], ["O", 0.6793, 0.3092, 0.5007], ["O", 0.089, 0.4548, 0.8007], ["Ga", 0.0453, 0.869, 0.1346], ["O", 0.5534, 0.9813, 0.7561], ["Ga", 0.0156, 0.7885, 0.7407], ["O", 0.8644, 0.8003, 0.82], ["O", 0.0081, 0.6326, 0.7101], ["Ga", 0.3972, 0.0041, 0.6833], ["O", 0.4132, 0.619, 0.5946], ["O", 0.6807, 0.5181, 0.5985], ["O", 0.7746, 0.986, 0.918], ["O", 0.2381, 0.0528, 0.4209], ["O", 0.4467, 0.1205, 0.3789], ["O", 0.5062, 0.4035, 0.0989], ["O", 0.9395, 0.571, 0.9575], ["O", 0.6912, 0.3727, 0.9747], ["Ga", 0.5051, 0.8873, 0.8705], ["Ga", 0.7508, 0.7159, 0.8885], ["O", 0.8735, 0.1937, 0.9254], ["O", 0.5519, 0.5697, 0.7866], ["O", 0.0095, 0.8613, 0.6057], ["O", 0.5504, 0.4912, 0.4241], ["O", 0.1811, 0.1275, 0.1832], ["Ga", 0.699, 0.5513, 0.4383], ["Si", 0.6063, 0.3125, 0.0638], ["O", 0.6699, 0.2215, 0.7527], ["Ga", 0.2026, 0.1219, 0.7673], ["Ga", 0.1057, 0.9447, 0.9317], ["O", 0.4534, 0.7222, 0.4106], ["Ga", 0.208, 0.3725, 0.8683], ["O", 0.2433, 0.4716, 0.1093], ["Ga", 0.7313, 0.8484, 0.3401], ["Ga", 0.4597, 0.8201, 0.2907], ["O", 0.7999, 0.096, 0.16], ["O", 0.2284, 0.998, 0.6675], ["Ga", 0.4079, 0.5302, 0.7437], ["O", 0.1016, 0.2956, 0.9569], ["Si", 0.2887, 0.755, 0.8319], ["O", 0.7605, 0.6697, 0.0378], ["O", 0.996, 0.7234, 0.3812], ["O", 0.8433, 0.1589, 0.5538], ["Ga", 0.6669, 0.0758, 0.7123], ["O", 0.5787, 0.9054, 0.3492], ["Ga", 0.478, 0.764, 0.5737], ["O", 0.194, 0.8171, 0.4639], ["Ga", 0.9972, 0.1968, 0.5691], ["O", 0.3456, 0.7433, 0.9567], ["Ga", 0.9874, 0.2648, 0.8456], ["Ga", 0.5749, 0.4013, 0.5595], ["O", 0.0435, 0.1824, 0.7218], ["O", 0.2203, 0.4597, 0.5934], ["O", 0.0275, 0.0519, 0.5109], ["O", 0.7501, 0.8445, 0.1887], ["Ga", 0.1831, 0.1828, 0.0428], ["Ga", 0.2022, 0.5335, 0.2423], ["O", 0.0852, 0.4538, 0.3238], ["O", 0.6207, 0.7334, 0.6443], ["O", 0.9735, 0.746, 0.0888], ["O", 0.3404, 0.9077, 0.2282], ["O", 0.7394, 0.6854, 0.3692], ["Ga", 0.3268, 0.3027, 0.6245], ["Si", 0.7704, 0.2016, 0.2416], ["O", 0.885, 0.269, 0.2804], ["O", 0.7153, 0.1441, 0.3555], ["O", 0.8039, 0.9858, 0.6963], ["Si", 0.1215, 0.772, 0.3536], ["O", 0.0967, 0.8967, 0.2814], ["O", 0.2415, 0.2746, 0.7465], ["Ga", 0.4298, 0.1305, 0.9524], ["Ga", 0.2197, 0.0062, 0.2685], ["Ga", 0.9316, 0.522, 0.8125], ["O", 0.5618, 0.1937, 0.0032], ["O", 0.2964, 0.496, 0.3719], ["O", 0.9919, 0.9878, 0.0456], ["O", 0.9939, 0.9594, 0.8155], ["O", 0.8491, 0.4972, 0.4099], ["O", 0.3813, 0.146, 0.5893], ["Ga", 0.1461, 0.5518, 0.6948], ["Ga", 0.4106, 0.5742, 0.4403], ["Ga", 0.3503, 0.8546, 0.072], ["Si", 0.8563, 0.9411, 0.8191], ["O", 0.3876, 0.8304, 0.7643], ["O", 0.4508, 0.3937, 0.6512], ["O", 0.7688, 0.6047, 0.7801], ["Si", 0.8987, 0.6338, 0.0717], ["O", 0.2817, 0.2784, 0.4651], ["O", 0.1868, 0.8826, 0.057], ["O", 0.3681, 0.0989, 0.81], ["O", 0.6199, 0.7975, 0.9334], ["O", 0.1904, 0.6882, 0.2666], ["O", 0.0351, 0.3231, 0.4888], ["O", 0.6751, 0.2859, 0.1835], ["Ga", 0.3658, 0.4078, 0.0402], ["Ga", 0.1783, 0.4062, 0.4483], ["Ga", 0.7525, 0.2916, 0.862], ["Ga", 0.9477, 0.3796, 0.3615], ["O", 0.7924, 0.924, 0.4549], ["O", 0.272, 0.6318, 0.7641], ["O", 0.1567, 0.8117, 0.8279], ["O", 0.3458, 0.4477, 0.8795], ["O", 0.6326, 0.092, 0.5516], ["O", 0.4501, 0.9198, 0.5532], ["O", 0.1704, 0.0831, 0.9165], ["Ga", 0.8566, 0.0717, 0.0242], ["Ga", 0.646, 0.78, 0.0958], ["O", 0.4352, 0.9674, 0.9909], ["O", 0.8766, 0.3746, 0.7962], ["Ga", 0.5367, 0.012, 0.4528], ["Si", 0.3351, 0.1463, 0.4541], ["Ga", 0.8955, 0.9701, 0.5552], ["Ga", 0.143, 0.9438, 0.5444], ["Si", 0.7217, 0.1803, 0.488], ["Si", 0.6497, 0.6097, 0.7006], ["O", 0.3248, 0.2469, 0.0075], ["O", 0.8994, 0.562, 0.1878]]}, "run_times": ["r²SCAN and HSE06 on the channel's crystal in our DFT code (4 atoms): 11 s on 16 vCPUs (Intel Xeon).", "melt, quench and vibrations of the glass with PET-MAD, 6 runs (117 atoms): 2,373 to 4,207 s each on 4 vCPUs (AMD EPYC).", "r²SCAN relaxation of the glass in our DFT code, 6 runs (117 atoms): 227 to 546 s each on 16 vCPUs (AMD EPYC, Intel Xeon).", "levels of the glass in our DFT code, once with HSE06 and twice with dielectric-dependent PBE0, 6 runs (117 atoms): 322 to 567 s each on 16 vCPUs (AMD EPYC).", "melt and quench of the insulator on the channel with PET-MAD, 10 runs (307 atoms): 1,453 to 2,042 s each on 16 vCPUs (AMD EPYC).", "r²SCAN relaxation of the stack in our DFT code, 10 runs (397 atoms): 385 to 1,086 s each on 16 vCPUs (AMD EPYC, Intel Xeon)."]}